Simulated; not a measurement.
{"material": "amorphous SiO₂/largely crystalline HfO₂ with an oxide layer of 50% Ta and 50% Y, at 3.6×10¹⁴ cations/cm²", "family": "thinner and thicker dipole layers between amorphous silica and largely crystalline hafnia", "design": {"dopant": "Y", "codopant": "Ta", "share": 50, "cations": 4}, "added_cations_1e14_per_cm2": {"Ta": 1.81, "Y": 1.81}, "method": "Learned potentials made this structure. NEP89 quenched the two films, and PET-MAD relaxed them, and then, with every mass set to 25 u, melted the middle of the stack at 5000 K, held it at 3200 K for 4.5 ps, cooled it to 1400 K in 9 ps and then to 100 K, and relaxed it. r²SCAN at 500 eV (PAW, Γ point, dipole correction) then relaxed it for up to 12 steps, towards 0.12 eV/Å. Atoms tagged 0 stayed where the potentials put them, and those tagged 2 moved as one body. The undoped stacks' and crystalline oxides' values were calculated beforehand in the DFT code, with the same PAW files. A threshold shift is the vacuum step of a blank, which is the same stack with a layer of HfO₂, less this stack's. The blank's layer has as many cations as this one. What HSE06 adds to the blank is taken from a blank with eight. No cell was tested for whether bonds still join the silica to the hafnia.", "check_against_measurements": "At this dose the method failed its check. With La, Al and Y, mean shifts from the blank were 0.165 V off, where predicting no shift gives 0.166, though the three came out in the measured order. From the stack with no layer, which wasn't the check's zero, they were 0.05 V off. The measured values were interpolated or scaled from other doses, and the other elements and quantities are unchecked at this one. Measured with Ta alone, in other stacks: about +0.1 V from a cap of unknown dose (Sato et al., VLSI Symposium 2008). Measured with Y alone, in other stacks: −0.14 V for 0.1 nm of its oxide, and −0.22 V for 0.7 nm (Zheng et al., IEEE Transactions on Electron Devices, 2022).", "limits": "There is no silicon channel, gate metal or fixed charge, and the layer was put at the interface by hand. The potentials have no explicit long-range electrostatics. PET-MAD's energies favour large dipoles more than r²SCAN's do, so it probably exaggerates differences between layers. The slab's free faces can set its gap. The melt's height is fixed by an assumed volume for each oxide, which the added thickness mostly repeats.", "note": "This is one small glass. Its step scatters from glass to glass by 0.6 to 1.2 V, depending on the layer, so only the mean of many is a prediction. A state's shares are as the DFT code divides it among the atoms, and another division would give other shares.", "zero_of_the_shifts": "The blank only adds HfO₂ to HfO₂, which should shift nothing, yet its vacuum step lies 0.21 ± 0.05 V from that of the stack with no layer, for an unknown cause. So the zero of these shifts is unsure by about that much, and those from the blank were mostly more negative than the measured ones. This layer's mean shift is negative from the blank and positive from the stack with no layer, so the calculation doesn't show which way it moves a threshold.", "threshold_shift_of_all_cells_V": {"mean": -0.13, "standard_error": 0.082, "cells": 127, "mean_from_the_stack_with_no_layer": 0.084}, "r2SCAN": {"vacuum_step_hafnia_less_silica_eV": -1.646, "slab_gap_eV": 4.248, "highest_filled_state_shares": {"O": 0.95, "Si": 0.03, "Hf": 0.01, "Ta": 0.01, "Y": 0.01}, "lowest_empty_state_shares": {"O": 0.41, "Si": 0.0, "Hf": 0.59, "Ta": 0.0, "Y": 0.0}, "threshold_shift_V": 0.008, "largest_force_left_eV_per_angstrom": 0.213, "dopants": {"Ta": {"effective_coordination_number": 4.95, "oxygen_bond_angstrom": 1.95, "share_of_its_oxygens_on_Si": 0.18, "share_of_its_oxygens_on_Hf": 0.73}, "Y": {"effective_coordination_number": 4.74, "oxygen_bond_angstrom": 2.226, "share_of_its_oxygens_on_Si": 0.22, "share_of_its_oxygens_on_Hf": 0.67}}, "Si_O_Si_bridges": 44, "oxygens_on_one_Si": 8, "O_O_bonds": 0}, "HSE06_on_that_structure": {"vacuum_step_hafnia_less_silica_eV": -1.805, "slab_gap_eV": 5.302}, "structure_from_the_learned_potentials": {"cell_angstrom": [10.5, 10.5, 28.0], "elements": "O O Si O Si O Si O O O O Si O Si O O Si O O O O O O Si O O O O Si O O O Si Si Si O O Si O O Si O Si O O Si Si O O Si O Si Si O Si Si O O O O O O O O O O O Si O O Si Si O O Hf Hf O O O Hf Hf O O O O Hf Hf O Hf O Hf Hf O O O O O O O Hf Hf O O O O O O O O O Hf Hf O O O Hf Hf O O Hf O Hf O O O O Hf O Hf Hf O Hf Hf O O O O O Hf O Hf O O O O Ta O Y O Ta O O O O O Y", "tags": "000011001110110101010000001100001000010110110011101011110100011001001010111221221112122122212111212211112111122112121222212221112221122212121221111111111111", "positions_angstrom": [[2.664, 7.051, 7.527], [5.564, 3.476, 7.999], [6.219, 0.589, 7.029], [2.446, 10.055, 8.939], [3.535, 5.23, 13.1], [9.696, 0.2, 9.467], [6.163, 3.412, 6.498], [1.375, 8.033, 5.494], [6.964, 10.177, 12.679], [6.527, 6.518, 10.087], [8.796, 10.346, 14.404], [8.824, 4.387, 7.316], [4.682, 6.042, 12.185], [5.854, 2.076, 11.096], [7.292, 1.156, 8.141], [10.226, 7.671, 12.525], [5.41, 6.345, 6.005], [3.985, 7.094, 9.886], [6.736, 7.254, 5.695], [0.681, 8.639, 10.305], [0.376, 8.959, 7.746], [8.032, 5.595, 7.996], [9.531, 3.603, 8.556], [0.558, 3.048, 8.578], [3.46, 4.846, 8.577], [6.916, 9.828, 6.294], [5.928, 2.306, 12.694], [7.332, 9.781, 10.113], [0.179, 8.973, 6.148], [4.008, 6.889, 5.311], [3.392, 2.081, 8.599], [5.607, 4.732, 5.681], [1.018, 4.475, 11.246], [7.649, 8.38, 6.486], [3.836, 6.4, 8.454], [9.908, 4.815, 6.176], [5.872, 1.86, 6.032], [7.742, 0.787, 13.569], [5.21, 6.528, 7.603], [0.77, 5.972, 10.684], [9.241, 3.441, 13.223], [7.77, 8.082, 8.097], [5.209, 6.964, 10.945], [9.038, 7.054, 10.124], [9.162, 8.438, 5.848], [3.307, 0.58, 7.976], [7.828, 6.801, 9.102], [8.588, 1.987, 12.905], [10.217, 3.957, 12.06], [0.934, 4.253, 6.07], [2.373, 4.586, 12.145], [4.21, 3.451, 8.862], [8.056, 0.641, 9.52], [5.184, 0.564, 10.914], [0.677, 9.73, 9.129], [6.205, 9.855, 11.272], [0.987, 2.714, 5.448], [4.893, 3.194, 10.368], [1.383, 4.032, 7.6], [1.86, 5.415, 5.437], [4.829, 0.07, 7.725], [1.173, 3.32, 10.062], [7.414, 1.842, 10.505], [2.594, 0.757, 6.521], [7.766, 3.491, 6.517], [3.787, 5.55, 17.607], [0.278, 0.039, 5.641], [2.464, 6.873, 5.907], [5.49, 8.435, 11.589], [0.528, 1.597, 7.83], [10.406, 7.347, 10.975], [1.073, 1.298, 6.3], [1.289, 10.144, 14.852], [1.929, 2.651, 15.309], [9.017, 5.338, 18.505], [2.624, 8.651, 22.269], [1.154, 8.654, 20.875], [4.57, 2.617, 16.738], [9.124, 8.662, 20.668], [2.626, 1.649, 22.268], [7.227, 8.757, 18.719], [8.022, 7.183, 14.762], [8.63, 7.443, 18.258], [1.478, 10.402, 22.689], [3.92, 0.892, 14.736], [2.625, 5.147, 22.266], [0.042, 3.4, 21.153], [10.157, 3.528, 18.873], [7.879, 5.153, 22.253], [3.923, 6.9, 22.638], [5.288, 6.902, 21.163], [9.768, 1.423, 18.556], [3.922, 10.4, 22.644], [8.895, 2.009, 16.86], [9.197, 5.025, 16.465], [6.657, 9.233, 16.792], [9.125, 1.652, 20.671], [9.579, 9.424, 16.638], [1.157, 5.15, 20.87], [5.286, 10.401, 21.165], [5.511, 4.422, 17.321], [8.049, 0.132, 18.498], [1.409, 4.999, 16.961], [0.272, 6.5, 19.036], [3.87, 8.655, 20.683], [7.17, 4.932, 18.268], [6.045, 6.099, 15.936], [5.254, 3.3, 19.07], [0.796, 7.553, 16.119], [6.4, 8.653, 20.869], [5.289, 3.401, 21.162], [0.342, 3.31, 16.337], [5.095, 10.442, 19.06], [6.402, 1.65, 20.876], [4.029, 8.134, 16.273], [0.044, 6.902, 21.151], [3.979, 8.837, 18.218], [9.175, 6.905, 22.621], [6.732, 10.4, 22.687], [7.877, 8.653, 22.254], [9.128, 5.154, 20.668], [2.586, 6.67, 16.152], [1.478, 3.402, 22.689], [9.174, 10.404, 22.631], [3.874, 1.648, 20.682], [0.176, 10.158, 19.052], [0.18, 8.344, 17.964], [2.26, 7.83, 18.222], [7.88, 1.65, 22.259], [0.04, 10.404, 21.156], [3.922, 3.397, 22.638], [3.981, 1.806, 18.527], [8.083, 0.229, 16.365], [6.402, 5.153, 20.868], [6.733, 3.405, 22.684], [1.481, 6.899, 22.684], [5.51, 7.618, 18.84], [9.173, 3.403, 22.624], [2.223, 5.055, 18.806], [3.874, 5.148, 20.682], [5.176, 2.477, 14.609], [1.156, 1.653, 20.874], [6.734, 6.904, 22.682], [6.597, 3.756, 15.646], [2.942, 6.27, 14.238], [7.762, 5.345, 15.24], [0.844, 1.541, 17.242], [10.152, 8.598, 14.476], [8.108, 4.606, 13.524], [2.308, 0.86, 15.731], [6.812, 1.117, 14.897], [2.507, 3.179, 18.876], [3.139, 0.169, 17.427], [10.03, 3.303, 14.59], [4.25, 4.079, 13.949], [5.949, 8.059, 15.14]]}, "structure_after_r2SCAN": {"cell_angstrom": [10.5, 10.5, 28.0], "elements": "O O Si O Si O Si O O O O Si O Si O O Si O O O O O O Si O O O O Si O O O Si Si Si O O Si O O Si O Si O O Si Si O O Si O Si Si O Si Si O O O O O O O O O O O Si O O Si Si O O Hf Hf O O O Hf Hf O O O O Hf Hf O Hf O Hf Hf O O O O O O O Hf Hf O O O O O O O O O Hf Hf O O O Hf Hf O O Hf O Hf O O O O Hf O Hf Hf O Hf Hf O O O O O Hf O Hf O O O O Ta O Y O Ta O O O O O Y", "tags": "000011001110110101010000001100001000010110110011101011110100011001001010111221221112122122212111212211112111122112121222212221112221122212121221111111111111", "positions_angstrom": [[2.664, 7.051, 7.527], [5.564, 3.476, 7.999], [6.219, 0.589, 7.029], [2.446, 10.055, 8.939], [3.674, 5.236, 12.991], [9.745, 0.214, 9.458], [6.163, 3.412, 6.498], [1.375, 8.033, 5.494], [7.07, 10.192, 12.642], [6.599, 6.548, 10.07], [9.056, 10.324, 14.182], [8.824, 4.387, 7.316], [4.828, 6.021, 12.103], [5.949, 2.105, 11.025], [7.292, 1.156, 8.141], [10.428, 7.509, 12.445], [5.41, 6.345, 6.005], [4.031, 7.123, 9.868], [6.736, 7.254, 5.695], [0.728, 8.65, 10.287], [0.376, 8.959, 7.746], [8.032, 5.595, 7.996], [9.531, 3.603, 8.556], [0.558, 3.048, 8.578], [3.46, 4.846, 8.577], [6.916, 9.828, 6.294], [6.133, 2.372, 12.596], [7.398, 9.787, 10.088], [0.179, 8.973, 6.148], [4.008, 6.889, 5.311], [3.392, 2.081, 8.599], [5.607, 4.732, 5.681], [1.16, 4.495, 11.132], [7.649, 8.38, 6.486], [3.836, 6.4, 8.454], [9.908, 4.815, 6.176], [5.872, 1.86, 6.032], [7.965, 0.796, 13.436], [5.21, 6.528, 7.603], [0.926, 5.958, 10.478], [9.227, 3.566, 12.966], [7.77, 8.082, 8.097], [5.281, 6.997, 10.897], [9.134, 7.02, 10.073], [9.162, 8.438, 5.848], [3.307, 0.58, 7.976], [7.887, 6.805, 9.088], [8.812, 2.01, 12.777], [10.332, 4.048, 11.932], [0.934, 4.253, 6.07], [2.505, 4.606, 12.034], [4.21, 3.451, 8.862], [8.115, 0.642, 9.483], [5.271, 0.592, 10.894], [0.706, 9.737, 9.116], [6.278, 9.875, 11.248], [0.987, 2.714, 5.448], [4.932, 3.199, 10.348], [1.383, 4.032, 7.6], [1.86, 5.415, 5.437], [4.829, 0.07, 7.725], [1.252, 3.273, 10.024], [7.51, 1.862, 10.452], [2.594, 0.757, 6.521], [7.766, 3.491, 6.517], [4.108, 5.644, 17.436], [0.278, 0.039, 5.641], [2.464, 6.873, 5.907], [5.566, 8.458, 11.572], [0.528, 1.597, 7.83], [10.533, 7.288, 10.875], [1.073, 1.298, 6.3], [1.669, 10.07, 14.735], [1.764, 2.552, 14.746], [9.376, 5.468, 18.326], [3.078, 8.71, 22.049], [1.608, 8.713, 20.655], [4.817, 2.793, 16.547], [9.579, 8.721, 20.448], [3.08, 1.708, 22.048], [7.589, 8.859, 18.503], [8.48, 7.127, 14.611], [9.023, 7.542, 18.092], [1.933, 10.461, 22.469], [4.141, 1.09, 14.537], [3.079, 5.206, 22.046], [0.496, 3.459, 20.933], [10.607, 3.615, 18.677], [8.333, 5.211, 22.033], [4.377, 6.958, 22.418], [5.742, 6.96, 20.943], [10.216, 1.51, 18.341], [4.376, 10.459, 22.424], [9.369, 2.071, 16.598], [9.58, 5.112, 16.375], [7.061, 9.279, 16.567], [9.579, 1.71, 20.451], [9.963, 9.51, 16.432], [1.611, 5.208, 20.65], [5.74, 10.46, 20.945], [5.882, 4.551, 17.155], [8.46, 0.248, 18.27], [1.806, 4.948, 16.685], [0.717, 6.569, 18.809], [4.325, 8.714, 20.462], [7.53, 5.065, 18.115], [6.47, 6.094, 15.7], [5.699, 3.327, 18.844], [1.08, 7.531, 15.958], [6.854, 8.711, 20.649], [5.743, 3.459, 20.942], [0.563, 3.411, 16.044], [5.564, 10.483, 18.815], [6.857, 1.708, 20.656], [4.456, 8.14, 16.003], [0.498, 6.96, 20.931], [4.395, 8.94, 17.896], [9.63, 6.963, 22.401], [7.186, 10.458, 22.467], [8.332, 8.711, 22.034], [9.582, 5.212, 20.448], [2.91, 6.739, 15.983], [1.932, 3.46, 22.469], [9.628, 10.463, 22.411], [4.329, 1.707, 20.462], [0.614, 10.268, 18.826], [0.566, 8.426, 17.756], [2.638, 8.041, 17.92], [8.334, 1.709, 22.038], [0.494, 10.463, 20.936], [4.377, 3.456, 22.418], [4.384, 1.865, 18.306], [8.457, 0.3, 16.176], [6.857, 5.211, 20.648], [7.187, 3.464, 22.464], [1.935, 6.957, 22.464], [5.917, 7.7, 18.589], [9.627, 3.462, 22.404], [2.535, 5.026, 18.569], [4.328, 5.206, 20.462], [5.463, 2.588, 14.498], [1.61, 1.711, 20.653], [7.188, 6.962, 22.462], [6.97, 3.767, 15.546], [3.076, 6.31, 14.071], [8.199, 5.261, 14.983], [1.317, 1.73, 17.033], [10.454, 8.553, 14.316], [8.017, 4.667, 13.14], [2.524, 0.958, 15.488], [7.116, 1.184, 14.789], [2.92, 3.196, 18.748], [3.548, 0.276, 17.166], [9.804, 3.789, 14.462], [4.392, 4.111, 13.872], [6.408, 8.031, 14.918]]}, "run_times": ["melt and quench of 2 cells with the learned potential PET-MAD, 64 runs (156 atoms): 2,221 to 5,518 s each on 4 vCPUs (AMD EPYC, Intel Xeon).", "r²SCAN relaxation, 127 runs (156 atoms): 96 to 543 s each on 16 vCPUs (AMD EPYC, Intel Xeon).", "HSE06 single point, 4 runs (156 atoms): 345 to 803 s each on 16 vCPUs (AMD EPYC, Intel Xeon)."]}